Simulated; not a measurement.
{"formula": "Ba3F8", "space_group": "Cm", "property": "relaxed structure and formation energy", "method": {"name": "r²SCAN", "program": "dft", "known_error": "On oxides and halides in our tests, it missed measured formation enthalpies by 0.07 eV per atom and volumes by 1% on average. Its competing phases and elements may have used one too. Put on one zero, their energies agreed within 0.13 meV per atom in nine of ten, but about one magnetic run in fifty ended in another state."}, "notes": ["DFT took every step of the relaxation. No distortion of lower symmetry was looked for, except any that an order of spins or orbitals brings, so the crystal may be unstable against one.", "The hull is built from a list of measured and predicted phases of these elements, in the same method. Most of those were relaxed by a learned potential and then loosely by DFT, which in a few left the potential's cell as it was.", "A label such as Ba1 counts that element's sites, in the structure's order.", "The formation energy is relative to bcc Ba and F₂ molecules.", "Our list of phases has no other structure of this formula, so none was compared.", "Where the moments lie on non-metals, the gap in r²SCAN can be far narrower than a hybrid functional's.", "r²SCAN can choose the wrong magnetic order, or give one to a crystal that really has none."], "caution": "Some of these results are doubtful; see the notes after them.", "structure": {"cell": {"a": 7.738, "b": 11.626, "c": 4.328, "beta": 94.58}, "sites": [["Ba", "2a", 0, 0, 0], ["Ba", "4b", 0.0308, 0.3181, 0.4941], ["F", "2a", 0.4301, 0, 0.1047], ["F", "2a", 0.6386, 0, 0.8808], ["F", "4b", 0.1124, 0.2192, 0.0089], ["F", "4b", 0.2144, 0.0832, 0.5301], ["F", "4b", 0.3554, 0.3732, 0.4862]], "relaxed_in": "r²SCAN", "before_relaxation": {"source": "a calculated one from the Alexandria database", "space_group": "Cm", "cell": {"a": 7.909, "b": 11.818, "c": 4.42, "beta": 95.03}, "sites": [["Ba", "2a", 0, 0, 0], ["Ba", "4b", 0.0303, 0.3175, 0.4955], ["F", "2a", 0.448, 0, 0.1156], ["F", "2a", 0.6447, 0, 0.8572], ["F", "4b", 0.0994, 0.2184, 0.0088], ["F", "4b", 0.2167, 0.0846, 0.5306], ["F", "4b", 0.3527, 0.3734, 0.4817]]}}, "values": {"formation_energy_eV_per_atom": -3.358, "energy_above_hull_meV_per_atom": 74, "cohesive_energy_eV_per_atom": 4.55, "band_gap_eV": 1.5, "gap_is_direct": true, "least_direct_gap_eV": 1.5, "density_g_per_cm3": 4.83, "volume_Å3_per_atom": 17.64, "magnetic_order": "ferromagnetic", "kind_of_order_is_decided_in_this_method": false, "net_moment_μB_per_formula_unit": 2.0, "dimensions_of_bonding": 3, "is_polar": true, "nearest_neighbours_Å": {"F–F": 1.94, "Ba–F": 2.52}, "neighbours": {"Ba1": "12 F (11 at 2.69 to 2.89 and 1 at 3.32 Å) [distorted BaF₁₂ cuboctahedron]", "Ba2": "8 F at 2.52 to 3.08 Å [2 more F at 3.52 to 3.55 Å]", "F1": "1 F at 1.95 Å and 3 Ba (2 at 2.78 and 1 at 3.32 Å)", "F2": "1 F at 1.95 Å and 3 Ba (2 at 2.78 and 1 at 2.80 Å)", "F3": "3 Ba (1 at 2.52, 1 at 2.54 and 1 at 2.69 Å)", "F4": "1 F at 1.94 Å and 4 Ba (1 at 2.72, 2 at 2.89 and 1 at 3.08 Å)", "F5": "4 Ba at 2.59 to 2.87 Å"}, "lowest_mixture_of_other_formulas": [{"formula": "BaF2", "space_group": "Fm-3m", "share_of_atoms": 0.818, "formation_energy_eV_per_atom": -4.183, "structure_is_from": "the Materials Project"}, {"formula": "F2", "space_group": "C2/c", "share_of_atoms": 0.182, "formation_energy_eV_per_atom": -0.048, "structure_is_from": "the Materials Project"}], "energy_above_that_mixture_meV_per_atom": 74}, "notes_on_the_results": {"notes": ["The lowest orders that were compared lie within 1 meV per magnetic atom of each other, so in this method the crystal would order only below about 10 K, if at all, unless other pairs of spins couple more strongly.", "Through its 12 F, Ba1 shares faces with 6 Ba, edges with 4 Ba, and corners with 4 Ba. Through its 8 F, Ba2 shares faces with 2 Ba, edges with 5 Ba, and corners with 4 Ba.", "Started from a learned potential's guess instead, DFT relaxes the crystal into another form, which isn't clearly lower.", "The magnetic order is undecided, since the lowest states are too close to rank with confidence.", "The band gap is direct, at the zone-boundary point k = (0, 1, 0). Both edges of the gap belong to the minority spin. Here k is in the reciprocal axes of the conventional cell."]}, "run_times": {"relaxation_and_ground_state": ["The learned potential PET-MAD, first guess at the structure, which DFT may not use (11 atoms): 18 s on 4 vCPUs (AMD EPYC).", "r²SCAN single point, 13 runs: from 9 s (11 atoms, 36 k-points, light settings) to 24 s (11 atoms, 200 k-points) on 4 vCPUs (AMD EPYC), summing to 3.6 min.", "r²SCAN single point, 4 runs (spin-polarised): from 9 s (22 atoms, 24 k-points, light settings) to 22 s (22 atoms, 100 k-points) on 16 vCPUs (AMD EPYC), summing to 65 s.", "r²SCAN relaxation (11 atoms, 45 k-points, 7 steps): 20 s on 4 vCPUs (AMD EPYC).", "r²SCAN relaxation, 2 runs (11 atoms, spin-polarised): 14 s (36 k-points, 7 steps) and 14 s (54 k-points, 6 steps) on 16 vCPUs (AMD EPYC).", "r²SCAN single point, 10 runs (spin-polarised, light settings): from 19 s (22 atoms, 16 k-points) to 39 s (11 atoms, 36 k-points) on 4 vCPUs (AMD EPYC), summing to 4.6 min.", "r²SCAN single point, 2 runs (22 atoms, 24 k-points, spin-polarised, light settings): 15 s each on 16 vCPUs (AMD EPYC).", "r²SCAN single point with band energies, 2 runs (11 atoms, 200 k-points, spin-polarised): 25 s (bands at 11 k-points) and 31 s (bands at 107 k-points) on 16 vCPUs (AMD EPYC).", "Together these used 83 vCPU-minutes."]}}